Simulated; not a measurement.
{"formula": "Y6Pd2In", "space_group": "Immm", "property": "electric field gradients and quadrupole couplings", "method": {"name": "r²SCAN", "program": "our DFT code", "known_error": "In our tests on 74 crystals, 83 quadrupole couplings of various elements lay typically 10% from the measured ones, and within 25% four times in five, though small ones can be far off."}, "notes": ["The gradients are for atoms at rest. Vzz is the tensor's principal value of largest size. A coupling is the size of eQVzz/h, for the isotope's tabulated quadrupole moment Q (Stone, IAEA, INDC(NDS)-0833, 2021). A site's number counts its element's sites in the structure's order.", "Spin–orbit coupling is left out, which can move the gradients at and beside In. In our tests it moved some heavy elements' by next to nothing, and Bi's in Bi₂Se₃ by over half."], "caution": "Some of these results are doubtful; see the notes after them.", "structure": {"cell": {"a": 9.511, "b": 9.882, "c": 10.38}, "sites": [["Y", "8l", 0, 0.3008, 0.2345], ["Y", "8m", 0.1983, 0, 0.1717], ["Y", "8n", 0.2915, 0.3181, 0], ["Pd", "4g", 0, 0.1546, 0], ["Pd", "4i", 0, 0, 0.3662], ["In", "2b", 0, 0.5, 0.5], ["In", "2d", 0.5, 0, 0.5]], "relaxed_in": "r²SCAN", "starting_structure": "a calculated one from the Alexandria database"}, "values": {"sites": {"Y1": {"Vzz_1e21_V_per_m2": 4.12, "asymmetry": 0.82}, "Y2": {"Vzz_1e21_V_per_m2": -1.32, "asymmetry": 0.65}, "Y3": {"Vzz_1e21_V_per_m2": -7.51, "asymmetry": 0.4}, "Pd1": {"Vzz_1e21_V_per_m2": 17.1, "asymmetry": 0.42, "isotope": "105Pd", "quadrupole_coupling_size_MHz": 273, "highest_NQR_line_MHz": 79.4}, "Pd2": {"Vzz_1e21_V_per_m2": -16.2, "asymmetry": 0.56, "isotope": "105Pd", "quadrupole_coupling_size_MHz": 259, "highest_NQR_line_MHz": 73.7}, "In1": {"Vzz_1e21_V_per_m2": 3.98, "asymmetry": 0.1, "Vzz_axis": "along b", "isotope": "115In", "quadrupole_coupling_size_MHz": 74.3, "highest_NQR_line_MHz": 12.4}, "In2": {"Vzz_1e21_V_per_m2": 5.62, "asymmetry": 0.12, "Vzz_axis": "along b (towards a neighbouring Pd)", "isotope": "115In", "quadrupole_coupling_size_MHz": 105, "highest_NQR_line_MHz": 17.5}}}, "ground_state": {"method": "r²SCAN", "program": "our DFT code", "energy_above_hull_meV_per_atom": 10, "magnetic_order": "none"}, "notes_on_the_results": {"notes": ["By Löwdin's projections, In1's p orbital along the axis of Vzz holds 0.96 electrons, and the two across it 0.97 each on average; In2's p orbital along the axis of Vzz holds 0.83 electrons, and the two across it 0.94 each on average. These counts move charge from anions to cations, so they compare only between sites with like neighbours, and to about 0.03 electron. In our tests an imbalance of under 0.2 electron followed the gradient poorly.", "The gradient at Pd1 and Pd2 is what is left of large parts that cancel. In our repeats of gradients over 0.3 × 10²¹ V/m² that passed our other checks, our DFT code's and VASP's sizes differed by over a quarter at 3 of 36 sites of Pd and 12 of 55 of Pt.", "At Y1, Y2, Y3, Pd1 and Pd2, a coarser mesh of k-points may change the gradient by up to a quarter, or by 0.04 × 10²¹ V/m² where it is small.", "Where the asymmetry is near 1, Vzz's sign and axis say little."]}, "run_times": {"this_property": ["Our DFT code, r²SCAN single point with electric field gradients, 2 runs (18 atoms): 30 s (192 k-points) and 45 s (384 k-points) on 16 vCPUs (Intel Xeon).", "Our DFT code, r²SCAN single point (18 atoms, 192 k-points): 29 s on 16 vCPUs (Intel Xeon).", "Together these used 28 vCPU-minutes."]}}